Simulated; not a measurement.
{"formula": "Sc2Mn3Ru", "space_group": "C2/m", "property": "surface energy and work function", "of": {"face": "(2 0 -1)", "terminations": ["Sc, with Mn at 0.50 Å beneath it as cut", "Mn2Ru, with Sc at 1.55 Å beneath it as cut"]}, "method": {"name": "r²SCAN on a slab", "program": "dft", "known_error": "In our r²SCAN tests on four faces of Fe and Ni, work functions were 0.25 to 1.0 eV too low, and Fe's mean surface energy matched measurement; other magnets' are untested."}, "notes": ["The slab was started in the crystal's magnetic order, and no other was tried at the face.", "The surface stress is rough: in our test on one face of a metal, it went from 0.8 to 1.9 N/m with the mesh and the thickness.", "The moments are sizes, for each element's outermost atoms, however deep those lie. Each is within a sphere whose radius is about 0.4 of its atom's shortest bond, so a change in that bond at the face changes the value by that alone.", "The cut breaks 25.0 Sc–Mn (2.99 to 3.10 Å), 12.5 Sc–Ru (2.88 to 3.06 Å), 8.3 Mn–Mn (2.52 Å), 4.2 Mn–Ru (2.61 Å) and 4.2 Sc–Sc (3.09 Å) bonds per nm², for the two new faces together.", "The slab's two sides differ, so its energy and stress are their means, and any pair of numbers is in the order of the terminations.", "The slab is bare and stoichiometric. A learned potential (PET-OMat) chose its cut and starting positions, from which r²SCAN relaxed it, with its middle held. A reconstruction may have been missed, and no other thickness was tried.", "The remaining notes are on the crystal's structure and ground state.", "r²SCAN can give a metal moments that are too large, or that the real one lacks, and can choose the wrong order.", "r²SCAN's large moments on Mn made several metals' volumes over 5% too large in our tests."], "structure": {"cell": {"a": 8.57, "b": 5.281, "c": 5.224, "beta": 124.06}, "sites": [["Sc", "4i", 0.3722, 0, 0.6222], ["Mn", "2a", 0, 0, 0], ["Mn", "4e", 0.25, 0.25, 0], ["Ru", "2c", 0, 0, 0.5]], "relaxed_in": "r²SCAN", "starting_structure": "a calculated one from the Alexandria database", "slab": {"atoms": 18, "thickness_A": 12.3, "surface_cell": {"a": 5.28, "b": 5.25, "gamma": 120.2}}}, "values": {"mean_surface_energy_J_per_m2": 1.87, "work_function_eV": [3.79, 4.18], "mean_tensile_surface_stress_averaged_over_directions_N_per_m": 0.1, "outer_atoms_move_out_from_slab_middle_A": [{"Sc": -0.16}, {"Ru": -0.28, "Mn": 0.07}], "moment_within_spheres_of_topmost_atoms_μB": [{"Mn": 3.95}, {"Mn": 3.86}], "their_moment_within_spheres_in_the_crystal_μB": [{"Mn": 3.41}, {"Mn": 3.24}]}, "ground_state": {"method": "r²SCAN", "program": "dft", "energy_above_hull_meV_per_atom": 3, "magnetic_order": "ferrimagnetic"}, "notes_on_the_results": {"notes": ["Another cut of this face gives 1.97 J/m²."]}, "run_times": {"this_property": ["The learned potential PET-OMat, first guess at the structure, which DFT may not use (6 atoms): 10 s on 4 vCPUs (AMD EPYC).", "The learned potential PET-OMat, screening and relaxations of candidate slabs, 4 runs (at most 96 atoms): from 38 s (1 face) to 2.7 min (12 faces) on 16 vCPUs (AMD EPYC), summing to 4.8 min.", "r²SCAN relaxation in a fixed cell, 6 runs (spin-polarised, cell with vacuum): from 78 s (18 atoms, 64 k-points, 5 steps) to 4.4 min (36 atoms, 32 k-points, 6 steps) on 16 vCPUs (Intel Xeon), summing to 16 min.", "r²SCAN single point, 12 runs (spin-polarised): from 20 s (6 atoms, 1,815 k-points) to 5.0 min (36 atoms, 66 k-points, cell with vacuum) on 16 vCPUs, summing to 24 min.", "Together these used 12 vCPU-hours.", "These runs were for 6 cuts of its faces together."]}}